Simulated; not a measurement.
{"formula": "Sr3SnH2", "space_group": "Cmcm", "property": "spin–orbit splittings at the band edges", "method": {"name": "r²SCAN with spin–orbit coupling", "program": "dft", "known_error": "In our tests on 11 semiconductors with no atom heavier than tellurium, r²SCAN's split-off energies were typically 5% under the measured ones (in Carrier and Wei, arXiv:cond-mat/0403409), while its gaps are usually too narrow, and its spin splittings have had only one test against measurement (Sakano et al., arXiv:1205.3005)."}, "notes": ["The bands, and so the gap, were made self-consistent with spin–orbit coupling, with no atom moved.", "The crystal has an inversion, which with time reversal keeps every level twofold, so no band's spins are split."], "caution": "The crystal's structure or ground state is in some doubt; see the notes after the results.", "values": {"r²SCAN_gap_without_the_coupling_eV": 0.44, "r²SCAN_gap_with_the_coupling_eV": 0.4, "valence_top_at": "Γ", "conduction_bottom_at": "Γ", "valence_spin_splitting_meV": 0, "valence_spin_splitting_coefficient_α_eV_Å": 0, "conduction_spin_splitting_meV": 0, "conduction_spin_splitting_coefficient_α_eV_Å": 0}, "structure": {"cell": {"a": 9.467, "b": 12.247, "c": 5.518}, "sites": [["Sr", "4c", 0, 0.1105, 0.25], ["Sr", "8g", 0.2014, 0.3861, 0.25], ["Sn", "4c", 0, 0.6967, 0.25], ["H", "8e", 0.1527, 0, 0]], "relaxed_in": "r²SCAN+rVV10", "starting_structure": "a calculated one, made by putting other elements into a structure from the Materials Project or the Crystallography Open Database and relaxing it with the learned potential PET-OMat"}, "ground_state": {"method": "r²SCAN+rVV10", "program": "dft", "energy_above_hull_meV_per_atom": 3, "magnetic_order": "none"}, "notes_on_the_results": {"notes": ["Without the coupling, neither edge is a threefold level that lies clear of the other bands, so no split-off energy is given.", "The remaining notes are on the crystal's structure and ground state.", "In r²SCAN+rVV10, a gap as narrow as this crystal's is often half the real one, or less."]}, "run_times": {"this_property": ["r²SCAN single point, 2 runs (12 atoms): 11 s (32 k-points) and 17 s (120 k-points) on 4 vCPUs (Intel Xeon).", "r²SCAN single point with band energies (12 atoms, 80 k-points, bands at 86 k-points): 9 s on 16 vCPUs (Intel Xeon).", "r²SCAN single point with band energies (12 atoms, 80 k-points, bands at 4 k-points): 12 s on 4 vCPUs (Intel Xeon).", "r²SCAN+SOC single point with band energies (12 atoms, 54 k-points, with a search for the band edges over many further k-points): 24 s on 16 vCPUs (Intel Xeon).", "Together these used 11 vCPU-minutes."]}}